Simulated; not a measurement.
{"formula": "CsK2Pt3P2", "space_group": "R-3m", "property": "optical response and colour of a metal", "method": {"name": "r²SCAN+rVV10", "program": "dft", "known_error": "In our tests on 21 metals, its reflectance near 633 nm missed the measured one by 4 percentage points in the median, but by 19 to 28 in copper, TiN and AuAl₂, and in an earlier test by 38 in VN."}, "notes": ["The spectrum is that of independent particles, without local fields or spin–orbit coupling. The free electrons' damping isn't calculated, but taken as 0.1 eV. The transitions between bands are smeared by 0.1 eV, and their lifetimes, which would smooth peaks and dips, are left out.", "The lowest plasmon is taken as the first energy at which ε₁ rises through zero with an ε₂ under 2, or under 5 if that zero is sharp."], "values": {"unscreened_plasma_energy_of_free_electrons_eV": 2.57, "least_unscreened_plasma_energy_over_polarisations_eV": 1.48, "polarisation_of_plasmon_and_onset": "across c", "lowest_plasmon_eV": null, "interband_onset_eV": null, "reflectance_percent": {"450 nm": 29, "550 nm": 41, "633 nm": 40, "650 nm": 41}, "permittivity_at_633_nm": {"ε1": 1.3, "ε2": 7.5}, "interband_ε2": {"0.5 eV": 15, "0.75 eV": 25, "1 eV": 11, "1.25 eV": 8.9, "1.5 eV": 7.9, "2 eV": 7.2, "3 eV": 5.6, "5 eV": 4.6}, "colour_CIELAB": {"L*": 69, "a*": -1, "b*": 13, "C*": 13}, "sunlight_absorbed_by_an_opaque_piece_percent": 60, "daylight_through_a_10_nm_film_percent": 50, "width_of_hyperbolic_range_eV": 0.0, "absorption_of_a_small_sphere_in_water_um2_per_um3": {"400 to 700 nm": 24, "700 to 1350 nm": 8.1}, "mean_interband_ε2_from_800_to_2500_nm": 14}, "structure": {"cell": {"a": 5.648, "c": 20.798}, "sites": [["Cs", "3a", 0, 0, 0], ["K", "6c", 0, 0, 0.4138], ["Pt", "9d", 0.5, 0, 0.5], ["P", "6c", 0, 0, 0.2477]], "relaxed_in": "r²SCAN+rVV10", "starting_structure": "a calculated one from the Open Quantum Materials Database"}, "ground_state": {"method": "r²SCAN+rVV10", "program": "dft", "energy_above_hull_meV_per_atom": 5, "magnetic_order": "none"}, "notes_on_the_results": {"notes": ["A reflectance is a flat surface's at normal incidence, and the colour is that of its mirror reflection in daylight. They and ε are means over polarisations. The film is free-standing, and the sunlight is AM1.5G. The sphere is far smaller than the wavelength, and a value for a range is a mean over photon energy.", "The crystal is so anisotropic that the film is calculated from the whole tensor of ε, and not from its mean. The film's value is the daylight that passes through flat grains which are much wider than the wavelength, averaged over all their orientations, for unpolarised light that falls face on. A single crystal 10 nm thick would pass 45 to 57%, depending on its orientation. A film whose grains are far smaller than its thickness would pass 51%, by Bruggeman's effective medium. We haven't tested either model of the grains against a measured film, and grains of a size between them can give a value outside both.", "The free electrons' plasma energy is 2.57 eV (3.0 across c and 1.5 along c). The plasmon is given for light polarised across c, where the crystal conducts best. That polarisation's ε₁ first rises through zero at 0.57 eV, but with an ε₂ of 33 that is too damped to count as a plasmon. That polarisation has no plasmon up to 22 eV.", "Up to 8 eV, the mean ε₂ of the transitions between bands has local peaks of 25 at 0.7 eV and 8.0 at 3.8 eV. For light polarised across c, the ε₂ of the transitions between bands is already over 1 at 0.3 eV, the lowest energy that is looked at, so no onset is given.", "At 633 nm, by axis, ε is −2.3 + 10i across c and 8.5 + 2.3i along c. Depending on the polarisation, it reflects 48% across c and 25% along c, a contrast of 23 points.", "Between 0.5 and 5 eV, a small sphere of it in water absorbs with its most prominent peak at 2.36 eV, where its cross-section for each volume is 31 μm² per μm³ and ε is −1.7 + 5.0i for the polarisation that absorbs most. By 5 eV that cross-section has risen further, to 57. The sphere's plasmon needs ε₁ near −3.5 and a small ε₂.", "From 0.65 eV to 1.56 eV, ε₁ is negative for one polarisation and positive for another, and that is the widest of several such stretches. But to count as hyperbolic it has to be larger in size than ε₂ in both, and no such range is 0.05 eV wide. Within that stretch it comes nearest at 0.96 eV, where ε is −12 + 19i across c and 6.8 + 1.8i along c."]}, "run_times": {"this_property": ["r²SCAN+rVV10 single point with independent-particle optics (8 atoms, 320 k-points, 115 bands, k·p interpolation between the k-points): 84 s on 4 vCPUs (Intel Xeon)."]}}